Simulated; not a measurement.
{"formula": "GdCuPb", "space_group": "P6_3mc", "property": "Mössbauer parameters", "of": {"nucleus": "155Gd"}, "method": {"name": "r²SCAN", "program": "dft", "known_error": "In our tests its isomer shifts missed 17 measured ones by 0.02 mm/s on average, of a range of 0.7."}, "notes": ["The parameters are for atoms at rest. Velocities are for the γ ray of 86.5 keV. The coupling is eQVzz, for the ground level's tabulated quadrupole moment Q of +1270 mb (Stone, IAEA, INDC(NDS)-0833, 2021).", "The isomer shift is against a source in SmPd₃, from the density at the nucleus by a straight line that is fitted to the measured shifts of 17 sites. Thirteen of those sites are in closely related silicides, and none is in an oxide. In our tests on three metals, Vzz was 0.4 to 1.6 times the measured one.", "Spin–orbit coupling is left out, which can move the gradients at and beside Gd and Pb. In our tests it moved some heavy elements' by next to nothing, and Bi's in Bi₂Se₃ by over half.", "The gradients are those of the magnetic state, whose order, uneven filling of the orbitals or slight distortion can give a site a gradient or an asymmetry that the structure's symmetry forbids.", "The remaining notes are on the crystal's structure and ground state.", "r²SCAN can choose the wrong magnetic order in a metal."], "caution": "The crystal's structure or ground state is in some doubt; see the notes after the results.", "values": {"sites": {"Gd": {"isomer_shift_mm_per_s": 0.5, "quadrupole_coupling_mm_per_s": -1.17, "Vzz_1e21_V_per_m2": -2.65, "asymmetry": 0.0, "Vzz_axis": "along c"}}}, "structure": {"cell": {"a": 4.608, "c": 7.45}, "sites": [["Gd", "2a", 0, 0, 0], ["Cu", "2b", "1/3", "2/3", 0.1755], ["Pb", "2b", "1/3", "2/3", 0.7694]], "relaxed_in": "r²SCAN", "starting_structure": "a calculated one from the Open Quantum Materials Database"}, "ground_state": {"method": "r²SCAN", "program": "dft", "energy_above_hull_meV_per_atom": 19, "magnetic_order": "antiferromagnetic"}, "notes_on_the_results": {"notes": ["No hyperfine field is given, since in our tests at Eu and Gd its contact part was 3 to 8 times the whole measured field.", "The remaining notes are on the crystal's structure and ground state.", "The crystal lies 19 meV per atom above another structure of this formula, one built by analogy with a form of GdAuPb, in space group F-43m.", "A non-collinear magnetic order, of which none was calculated, is likely to be lower."]}, "run_times": {"this_property": ["r²SCAN single point with electric field gradients, 2 runs (12 atoms, spin-polarised): 69 s (320 k-points) and 2.0 min (672 k-points) on 16 vCPUs (AMD EPYC)."]}}